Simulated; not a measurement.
{"material": "amorphous SiO₂/largely crystalline HfO₂ with an oxide layer of Tc, at 10.9×10¹⁴ cations/cm²", "family": "thinner and thicker dipole layers between amorphous silica and largely crystalline hafnia", "design": {"dopant": "Tc", "codopant": null, "share": 50, "cations": 12}, "added_cations_1e14_per_cm2": {"Tc": 10.88}, "method": "Learned potentials made this structure. NEP89 quenched the two films, and PET-MAD relaxed them, and then, with every mass set to 25 u, melted the middle of the stack at 5000 K, held it at 3200 K for 4.5 ps, cooled it to 1400 K in 9 ps and then to 100 K, and relaxed it. r²SCAN at 500 eV (PAW, Γ point, dipole correction) then relaxed it for up to 12 steps, towards 0.12 eV/Å. Atoms tagged 0 stayed where the potentials put them, and those tagged 2 moved as one body. The undoped stacks' and crystalline oxides' values were calculated beforehand in the DFT code, with the same PAW files. A threshold shift is the vacuum step of a blank, which is the same stack with a layer of HfO₂, less this stack's. In trials with Tc alone, at eight cations a cell, no chain of bonds joined the silica to the hafnia in 8 of 11 cells. The shift of such a cell is that of two separate faces with the oxide between them, and not of a bonded gate stack. The blank's layer has as many cations as this one. What HSE06 adds to the blank is taken from a blank with eight. No cell was tested for whether bonds still join the silica to the hafnia.", "check_against_measurements": "At this dose the method failed its check. With La, Al and Y, mean shifts from the blank were 0.37 V off, where predicting no shift gives 0.29, though the three came out in the measured order. From the stack with no layer, which wasn't the check's zero, they were 0.20 V off. The measured values were interpolated or scaled from other doses, and the other elements and quantities are unchecked at this one. No measured shift was compared for Tc.", "limits": "There is no silicon channel, gate metal or fixed charge, and the layer was put at the interface by hand. The potentials have no explicit long-range electrostatics. PET-MAD's energies favour large dipoles more than r²SCAN's do, so it probably exaggerates differences between layers. The slab's free faces can set its gap. The melt's height is fixed by an assumed volume for each oxide, which the added thickness mostly repeats.", "note": "This is one small glass. Its step scatters from glass to glass by 0.6 to 1.2 V, depending on the layer, so only the mean of many is a prediction. A state's shares are as the DFT code divides it among the atoms, and another division would give other shares.", "zero_of_the_shifts": "The blank only adds HfO₂ to HfO₂, which should shift nothing, yet its vacuum step lies 0.41 ± 0.05 V from that of the stack with no layer, for an unknown cause. So the zero of these shifts is unsure by about that much, and those from the blank were mostly more negative than the measured ones.", "left_out_of_the_mean_because": "the gap was under 0.2 eV", "r2SCAN": {"vacuum_step_hafnia_less_silica_eV": -2.572, "slab_gap_eV": 0.023, "highest_filled_state_shares": {"O": 0.95, "Si": 0.04, "Hf": 0.0, "Tc": 0.0}, "lowest_empty_state_shares": {"O": 0.46, "Si": 0.0, "Hf": 0.04, "Tc": 0.51}, "threshold_shift_V": 0.855, "largest_force_left_eV_per_angstrom": 3.588, "dopants": {"Tc": {"effective_coordination_number": 3.83, "oxygen_bond_angstrom": 1.72, "share_of_its_oxygens_on_Si": 0.02, "share_of_its_oxygens_on_Hf": 0.32}}, "Si_O_Si_bridges": 48, "oxygens_on_one_Si": 1, "O_O_bonds": 0}, "structure_from_the_learned_potentials": {"cell_angstrom": [10.5, 10.5, 35.0], "elements": "O O Si O O O O O O Si Si Si Si O O Si O Si O O O Si Si O O Si O O Si O O O O Si O Si Si O O Si O O O O O O O O Si O O O Si O O O O Si Si Si Si O Si Si O O O O O Si O O Hf O O Hf O Hf Hf O O O Hf Hf O O Hf O Hf O Hf O O O Hf O Hf O O O O O Hf O O O O O O O O O O O O O O O O Hf O O Hf Hf O O O Hf O O Hf Hf O O O Hf O O Hf Hf O Hf Hf Hf O O O O Tc O Tc Tc O O O O O O O O O O O Tc O O O Tc Tc O Tc O Tc O O O O O O Tc O O Tc Tc O O O O O O O O Tc O O O O O", "tags": "110010010100100011101110111010101001111001101001011001010110000100111010212121212121211122222212111112212222111211112111111211222211222212212122111111111111111111111111111111111111111111111111111111", "positions_angstrom": [[1.36, 3.269, 11.865], [4.441, 8.541, 9.74], [0.344, 5.976, 6.05], [9.718, 9.804, 5.239], [3.47, 3.776, 10.305], [4.152, 6.838, 7.737], [7.251, 0.693, 5.123], [9.602, 4.558, 11.042], [0.529, 8.757, 7.357], [7.06, 10.053, 11.148], [0.458, 9.596, 8.729], [3.5, 6.407, 6.31], [5.753, 5.834, 11.45], [6.832, 5.11, 6.6], [0.654, 3.058, 7.782], [5.507, 4.121, 6.468], [6.917, 10.281, 9.577], [9.58, 8.584, 11.002], [8.087, 5.568, 9.032], [6.113, 8.684, 7.743], [2.293, 1.982, 9.614], [4.908, 3.921, 9.573], [8.658, 5.75, 10.552], [4.323, 5.068, 5.853], [1.549, 4.229, 20.333], [1.789, 9.746, 11.334], [5.237, 4.676, 12.459], [5.189, 3.599, 7.976], [0.819, 2.048, 9.02], [5.562, 2.706, 5.596], [7.375, 5.924, 11.513], [8.28, 10.356, 7.326], [7.753, 0.913, 11.623], [6.818, 10.139, 8.009], [4.544, 0.043, 5.206], [2.646, 2.397, 11.205], [5.36, 3.092, 12.106], [5.599, 9.755, 11.764], [9.604, 9.285, 9.539], [5.759, 1.071, 5.76], [3.595, 9.379, 7.357], [5.082, 7.211, 11.915], [5.878, 2.972, 10.536], [9.48, 6.137, 6.98], [3.96, 2.285, 12.252], [8.721, 3.647, 7.33], [3.735, 7.748, 5.348], [1.696, 9.318, 9.745], [0.486, 8.895, 5.723], [10.186, 2.247, 10.161], [9.656, 7.007, 10.736], [1.92, 6.02, 6.528], [4.563, 8.34, 8.161], [9.333, 2.634, 12.706], [1.916, 9.595, 5.278], [5.359, 5.466, 9.907], [0.292, 7.362, 5.154], [4.513, 8.601, 11.357], [7.948, 1.829, 12.9], [8.717, 0.44, 5.855], [3.476, 9.358, 5.729], [0.119, 4.393, 5.571], [10.071, 3.192, 6.565], [10.289, 3.183, 11.48], [9.642, 1.796, 5.853], [0.574, 0.648, 8.353], [3.043, 8.904, 11.942], [2.021, 0.794, 11.666], [6.555, 2.595, 13.125], [8.234, 5.179, 7.467], [8.104, 8.893, 11.604], [5.866, 0.78, 7.356], [6.671, 5.812, 28.351], [4.587, 0.632, 20.829], [4.922, 6.925, 28.06], [3.923, 1.239, 22.841], [6.669, 4.439, 29.823], [4.608, 3.916, 25.737], [1.423, 3.148, 29.451], [7.026, 7.122, 23.408], [3.172, 4.439, 29.821], [8.329, 2.982, 24.131], [8.422, 8.398, 29.446], [3.226, 9.699, 20.384], [1.424, 9.653, 27.864], [1.232, 4.476, 23.547], [1.497, 1.436, 25.443], [1.847, 1.346, 20.658], [3.17, 5.812, 28.348], [3.171, 9.689, 29.823], [10.172, 0.565, 28.347], [10.172, 4.441, 29.823], [3.172, 1.998, 29.877], [6.672, 7.248, 29.876], [2.773, 8.072, 23.674], [1.423, 4.403, 27.867], [6.773, 1.836, 24.38], [6.342, 1.846, 22.243], [1.378, 8.531, 20.54], [7.478, 2.625, 17.239], [3.247, 0.446, 26.257], [8.42, 4.403, 27.868], [8.422, 3.148, 29.45], [6.619, 8.495, 25.781], [10.172, 2.0, 29.875], [3.171, 7.248, 29.873], [4.922, 1.676, 28.06], [10.172, 7.251, 29.874], [9.505, 8.238, 25.373], [2.701, 3.08, 25.793], [0.074, 3.09, 25.68], [8.42, 9.653, 27.863], [5.092, 5.529, 24.514], [10.159, 5.596, 26.303], [3.744, 3.046, 21.647], [2.133, 1.481, 23.633], [8.421, 6.927, 28.059], [6.618, 3.343, 25.928], [2.326, 8.58, 16.673], [8.424, 9.836, 25.653], [10.25, 0.27, 26.212], [6.598, 0.533, 26.218], [1.428, 4.765, 25.692], [6.671, 0.562, 28.35], [9.085, 8.774, 14.559], [1.602, 6.92, 24.958], [10.171, 9.691, 29.816], [1.423, 8.398, 29.447], [4.921, 9.65, 27.866], [1.423, 1.68, 28.06], [8.672, 4.132, 25.653], [2.492, 6.508, 20.409], [4.923, 4.401, 27.865], [6.672, 1.998, 29.876], [6.672, 9.689, 29.822], [4.922, 8.396, 29.449], [3.247, 5.47, 26.315], [8.421, 1.679, 28.059], [3.171, 0.562, 28.351], [0.783, 8.389, 26.038], [1.421, 6.928, 28.058], [4.939, 9.853, 25.734], [10.171, 5.813, 28.351], [4.923, 3.147, 29.449], [0.331, 9.152, 11.887], [8.147, 0.807, 14.193], [6.226, 0.617, 18.753], [1.133, 1.664, 17.476], [3.987, 7.943, 16.514], [1.698, 9.487, 24.746], [0.48, 3.513, 15.59], [2.613, 2.855, 20.325], [4.466, 8.024, 24.78], [1.125, 6.499, 18.789], [8.175, 0.017, 16.64], [8.028, 0.273, 24.056], [5.044, 8.9, 17.45], [6.373, 5.186, 21.519], [5.627, 1.061, 16.03], [6.52, 5.644, 18.832], [9.312, 6.592, 17.009], [9.708, 3.67, 21.764], [9.149, 5.426, 23.846], [6.859, 1.069, 17.155], [5.179, 0.169, 23.982], [9.464, 8.834, 22.053], [3.136, 9.665, 22.409], [1.764, 0.152, 17.022], [10.159, 5.735, 18.168], [4.491, 8.016, 14.912], [6.193, 6.918, 24.81], [7.137, 5.924, 25.979], [10.307, 4.952, 22.644], [3.977, 5.177, 19.951], [9.18, 4.964, 19.283], [4.003, 6.334, 17.061], [0.216, 6.238, 21.567], [8.1, 1.754, 20.228], [0.26, 0.24, 13.998], [6.649, 1.058, 20.688], [10.454, 4.672, 14.509], [9.301, 7.622, 19.524], [9.488, 10.322, 14.984], [5.729, 4.777, 20.022], [9.905, 2.178, 15.552], [3.805, 7.909, 19.988], [2.022, 3.064, 15.143], [2.789, 0.54, 15.775], [9.863, 10.297, 19.761], [2.614, 10.308, 18.538], [0.433, 4.372, 17.236], [3.349, 2.7, 18.828], [10.078, 8.8, 20.49], [2.761, 6.679, 22.316], [4.794, 2.645, 24.175], [7.076, 9.992, 21.085], [0.157, 9.965, 16.469], [5.933, 3.086, 19.762]]}, "structure_after_r2SCAN": {"cell_angstrom": [10.5, 10.5, 35.0], "elements": "O O Si O O O O O O Si Si Si Si O O Si O Si O O O Si Si O O Si O O Si O O O O Si O Si Si O O Si O O O O O O O O Si O O O Si O O O O Si Si Si Si O Si Si O O O O O Si O O Hf O O Hf O Hf Hf O O O Hf Hf O O Hf O Hf O Hf O O O Hf O Hf O O O O O Hf O O O O O O O O O O O O O O O O Hf O O Hf Hf O O O Hf O O Hf Hf O O O Hf O O Hf Hf O Hf Hf Hf O O O O Tc O Tc Tc O O O O O O O O O O O Tc O O O Tc Tc O Tc O Tc O O O O O O Tc O O Tc Tc O O O O O O O O Tc O O O O O", "tags": "110010010100100011101110111010101001111001101001011001010110000100111010212121212121211122222212111112212222111211112111111211222211222212212122111111111111111111111111111111111111111111111111111111", "positions_angstrom": [[1.358, 3.305, 11.844], [4.425, 8.556, 9.739], [0.344, 5.976, 6.05], [9.718, 9.804, 5.239], [3.457, 3.759, 10.256], [4.152, 6.838, 7.737], [7.251, 0.693, 5.123], [9.608, 4.578, 10.985], [0.529, 8.757, 7.357], [7.051, 10.063, 11.157], [0.458, 9.596, 8.729], [3.5, 6.407, 6.31], [5.753, 5.862, 11.44], [6.832, 5.11, 6.6], [0.654, 3.058, 7.782], [5.507, 4.121, 6.468], [6.926, 10.371, 9.592], [9.568, 8.602, 11.007], [8.076, 5.595, 9.028], [6.113, 8.684, 7.743], [2.284, 1.985, 9.623], [4.918, 3.93, 9.554], [8.658, 5.782, 10.535], [4.323, 5.068, 5.853], [2.236, 5.321, 20.684], [1.765, 9.759, 11.349], [5.213, 4.714, 12.452], [5.189, 3.599, 7.976], [0.804, 2.048, 9.007], [5.562, 2.706, 5.596], [7.374, 5.925, 11.51], [8.28, 10.356, 7.326], [7.78, 0.823, 11.835], [6.818, 10.139, 8.009], [4.544, 0.043, 5.206], [2.636, 2.414, 11.213], [5.35, 3.13, 12.111], [5.577, 9.782, 11.758], [9.607, 9.29, 9.542], [5.759, 1.071, 5.76], [3.595, 9.379, 7.357], [5.076, 7.237, 11.908], [5.874, 3.0, 10.549], [9.48, 6.137, 6.98], [3.945, 2.332, 12.257], [8.721, 3.647, 7.33], [3.735, 7.748, 5.348], [1.681, 9.327, 9.768], [0.486, 8.895, 5.723], [10.187, 2.232, 10.165], [9.67, 7.021, 10.767], [1.92, 6.02, 6.528], [4.563, 8.34, 8.161], [9.337, 2.716, 12.685], [1.916, 9.595, 5.278], [5.339, 5.472, 9.912], [0.292, 7.362, 5.154], [4.496, 8.627, 11.345], [7.962, 1.922, 12.951], [8.717, 0.44, 5.855], [3.476, 9.358, 5.729], [0.119, 4.393, 5.571], [10.071, 3.192, 6.565], [10.29, 3.216, 11.443], [9.642, 1.796, 5.853], [0.574, 0.648, 8.353], [3.03, 8.92, 11.954], [2.014, 0.814, 11.671], [6.546, 2.649, 13.127], [8.234, 5.179, 7.467], [8.064, 8.86, 11.551], [5.866, 0.78, 7.356], [7.322, 6.656, 28.718], [5.143, 1.671, 21.169], [5.574, 7.77, 28.427], [4.522, 2.178, 23.224], [7.321, 5.283, 30.19], [5.271, 4.799, 26.093], [2.075, 3.993, 29.818], [7.618, 8.021, 23.812], [3.824, 5.284, 30.189], [9.065, 3.709, 24.562], [9.074, 9.243, 29.814], [3.685, 10.81, 20.699], [2.076, 10.498, 28.231], [1.776, 5.482, 23.921], [2.135, 2.31, 25.811], [2.403, 2.408, 20.942], [3.822, 6.656, 28.715], [3.823, 10.533, 30.19], [10.824, 1.41, 28.714], [10.823, 5.286, 30.19], [3.824, 2.843, 30.244], [7.324, 8.093, 30.243], [3.358, 8.996, 23.933], [2.075, 5.247, 28.234], [7.428, 2.665, 24.758], [7.086, 2.708, 22.576], [1.915, 9.494, 20.736], [7.841, 3.646, 17.587], [3.886, 1.284, 26.627], [9.072, 5.248, 28.235], [9.074, 3.992, 29.817], [7.236, 9.366, 26.153], [10.824, 2.845, 30.242], [3.823, 8.092, 30.24], [5.574, 2.521, 28.427], [10.824, 8.096, 30.242], [10.173, 9.076, 25.748], [3.374, 3.949, 26.153], [0.761, 3.936, 26.054], [9.072, 10.497, 28.23], [5.725, 6.358, 24.802], [10.814, 6.424, 26.661], [4.298, 4.028, 22.074], [2.753, 2.437, 23.994], [9.073, 7.772, 28.426], [7.275, 4.197, 26.275], [2.553, 9.487, 17.054], [9.052, 10.644, 26.025], [10.896, 1.102, 26.58], [7.23, 1.396, 26.585], [2.086, 5.63, 26.049], [7.323, 1.407, 28.717], [9.404, 9.411, 15.204], [2.292, 7.855, 25.3], [10.823, 10.536, 30.183], [2.075, 9.243, 29.814], [5.573, 10.494, 28.233], [2.075, 2.524, 28.427], [9.323, 4.948, 26.034], [3.19, 7.592, 20.52], [5.574, 5.245, 28.232], [7.324, 2.843, 30.243], [7.324, 10.534, 30.189], [5.574, 9.24, 29.816], [3.907, 6.349, 26.672], [9.073, 2.524, 28.426], [3.823, 1.407, 28.718], [1.452, 9.319, 26.371], [2.073, 7.773, 28.425], [5.577, 10.714, 26.086], [10.822, 6.658, 28.718], [5.574, 3.992, 29.816], [0.293, 9.214, 11.917], [8.292, 1.217, 14.439], [6.532, 1.594, 19.014], [1.587, 2.757, 17.545], [4.046, 8.577, 17.033], [2.319, 10.415, 25.045], [0.596, 4.337, 15.623], [3.235, 3.909, 20.701], [5.073, 8.916, 25.061], [1.431, 7.369, 19.163], [8.524, 1.0, 16.99], [8.608, 1.045, 24.424], [5.372, 9.639, 17.316], [7.44, 6.478, 21.456], [6.033, 2.114, 16.3], [6.96, 6.437, 18.785], [9.69, 7.672, 17.523], [10.329, 4.577, 22.103], [9.616, 6.24, 24.289], [7.219, 2.094, 17.471], [5.764, 1.056, 24.34], [10.246, 9.954, 22.537], [3.668, 10.656, 22.684], [2.129, 1.179, 17.257], [10.591, 6.592, 18.397], [4.262, 7.779, 15.48], [6.764, 7.782, 25.194], [7.665, 6.794, 26.42], [10.793, 5.873, 23.05], [4.778, 6.278, 20.569], [9.63, 5.78, 19.486], [3.884, 7.313, 18.322], [0.571, 7.208, 22.044], [8.548, 2.588, 20.288], [0.416, 0.826, 14.259], [7.172, 1.959, 20.996], [10.382, 5.391, 14.547], [9.634, 8.719, 20.124], [9.702, 11.014, 15.346], [6.47, 5.842, 20.255], [10.086, 2.961, 15.731], [4.401, 9.112, 20.225], [2.091, 3.941, 15.012], [3.143, 1.342, 15.965], [10.451, 11.339, 20.169], [3.02, 11.366, 18.748], [0.756, 5.352, 17.218], [4.035, 3.798, 19.235], [10.632, 9.839, 20.909], [3.305, 7.736, 22.458], [5.469, 3.533, 24.515], [7.586, 10.878, 21.318], [0.508, 10.955, 16.822], [6.545, 4.128, 20.26]]}, "run_times": ["melt and quench of 2 cells with the learned potential PET-MAD, 64 runs (198 atoms): 2,517 to 8,341 s each on 4 vCPUs (AMD EPYC, Intel Xeon).", "r²SCAN relaxation, 91 runs (198 atoms): 390 to 1,770 s each on 16 vCPUs (AMD EPYC, Intel Xeon).", "HSE06 single point (198 atoms): 1,706 s on 16 vCPUs (AMD EPYC).", "r²SCAN relaxation, 2 runs (198 atoms): 1,779 to 1,845 s each on 16 vCPUs (AMD EPYC, Intel Xeon)."]}